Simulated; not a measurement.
{"formula": "Zr8C3Sb2N3", "space_group": "P-3m1", "property": "Mössbauer parameters", "of": {"nucleus": "121Sb"}, "method": {"name": "r²SCAN", "program": "dft", "known_error": "In our tests its isomer shifts missed 16 measured ones by 0.5 mm/s on average, and its quadrupole couplings missed 83 measured ones of various elements, three of them Sb's, by 10% in the median."}, "notes": ["The parameters are for atoms at rest. Velocities are for the γ ray of 37.13 keV. The coupling is eQVzz, for the ground level's tabulated quadrupole moment Q of −543 mb (Stone, IAEA, INDC(NDS)-0833, 2021).", "The isomer shift is against InSb, from the density at the nucleus by a straight line that is fitted to the measured shifts of 16 sites. In our tests that line put InSb itself at +0.47 mm/s, and not at zero. How well it ranks similar crystals hasn't been tested.", "Spin–orbit coupling is left out, which can move the gradients at and beside Sb. In our tests it moved some heavy elements' by next to nothing, and Bi's in Bi₂Se₃ by over half."], "structure": {"cell": {"a": 3.359, "c": 24.614}, "sites": [["Zr", "2c", 0, 0, 0.1599], ["Zr", "2c", 0, 0, 0.3461], ["Zr", "2d", "1/3", "2/3", 0.0534], ["Zr", "2d", "1/3", "2/3", 0.4459], ["C", "1a", 0, 0, 0], ["C", "2d", "1/3", "2/3", 0.8879], ["Sb", "2d", "1/3", "2/3", 0.2535], ["N", "1b", 0, 0, 0.5], ["N", "2d", "1/3", "2/3", 0.6039]], "relaxed_in": "r²SCAN", "starting_structure": "a calculated one from the Open Quantum Materials Database"}, "values": {"sites": {"Sb": {"isomer_shift_mm_per_s": 0.28, "quadrupole_coupling_mm_per_s": 8.36, "Vzz_1e21_V_per_m2": -19.1, "asymmetry": 0, "Vzz_axis": "along c"}}}, "ground_state": {"method": "r²SCAN", "program": "dft", "energy_above_hull_meV_per_atom": 101, "magnetic_order": "none"}, "notes_on_the_results": {"notes": ["By Löwdin's projections, Sb's valence shell holds 1.58 s and 3.58 p electrons, of which the p orbital along the axis of Vzz holds 1.33 electrons, and the two across it 1.12 each on average. These counts move charge from anions to cations, so they compare only between sites with like neighbours, and to about 0.03 electron. In our tests such counts followed large changes of a gradient, but not always those of about 10%. In a few test crystals an s electron was worth about −19 mm/s of shift, and a p electron +1."]}, "run_times": {"this_property": ["r²SCAN single point with electric field gradients, 2 runs (16 atoms): 8 s (450 k-points) and 24 s (900 k-points) on 16 vCPUs (Intel Xeon).", "r²SCAN single point (16 atoms, 450 k-points): 15 s on 16 vCPUs (Intel Xeon).", "Together these used 13 vCPU-minutes."]}}